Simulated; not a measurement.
{"formula": "Y5Zr", "space_group": "Cmmm", "property": "magnetic ground state among collinear orders", "method": {"name": "r²SCAN", "program": "dft", "known_error": "On metals with no moment on V to Ni or in an f shell in our tests, it told rightly whether a magnet has a net moment or is an antiferromagnet in 4 of 7, gave moments to 7 of 18 that have no magnetic order, and made weak magnets' moments several times too large. Its competing phases and elements may have used any of our builds. Put on one zero, their energies agreed within 0.13 meV per atom in nine of ten, but about one magnetic run in fifty ended in another state."}, "notes": ["The moments are spins alone, and a site's is that within a sphere whose radius is about 0.4 of its atom's shortest bond.", "A label such as Y2 counts that element's sites, in the structure's order."], "caution": "Some of these results are doubtful; see the notes after them.", "values": {"magnetic_order": "antiferromagnetic", "kind_of_order_is_decided_in_this_method": false, "net_moment_μB_per_formula_unit": 0.0, "site_moments_μB": {"Y2": [0.27, -0.27, 0.06, -0.06], "Y3": [0.23, -0.23, 0.09, -0.09], "Zr": [0.35, -0.35]}, "list_of_orders": [{"order": "the ground state's order (spins opposed in all of the Y3–Zr pairs at 3.46 Å and none of the Zr–Zr pairs at 5.01 Å)", "energy_meV_per_magnetic_atom": -8.4}, {"order": "parallel spins (0.1 μB on Y and 0.7 μB on Zr)", "energy_meV_per_magnetic_atom": 0}, {"order": "spins opposed in all of the Zr–Zr pairs at 5.01 Å (no moment on Y and 0.6 μB on Zr)", "energy_meV_per_magnetic_atom": 2.1}]}, "structure": {"cell": {"a": 5.047, "b": 14.67, "c": 5.054}, "sites": [["Y", "2a", 0, 0, 0], ["Y", "4i", 0, 0.3397, 0], ["Y", "4j", 0, 0.1596, 0.5], ["Zr", "2c", 0.5, 0, 0.5]], "relaxed_in": "r²SCAN", "starting_structure": "a calculated one from the Alexandria database"}, "ground_state": {"method": "r²SCAN", "program": "dft", "energy_above_hull_meV_per_atom": 118}, "notes_on_the_results": {"notes": ["By their coarse meshes of k-points, the list's energies can be several meV off.", "Another structure of this formula, one from Alexandria in space group Cm, lies 46 meV per atom below the crystal.", "The magnetic order is undecided, since the lowest states are too close to rank with confidence. One of them has a net moment of 0.5 μB per formula unit, and the values are for another. Spins are opposed in all of the Y3–Zr pairs at 3.44 Å and in all of the Y2–Zr pairs at 3.45 Å. DFT often gives a metal weak moments that the real one lacks, so this one's may not be real.", "This is the lowest state found from eight collinear starts. The list's distances and energies, per magnetic atom, are from rougher runs with fewer k-points, on the structure relaxed from parallel spins. With the two compared states relaxed and with the full k-points, this state lies 15.9 meV per magnetic atom below parallel spins. The list leaves out the state without moments, which lies at +5.9. The atoms that count as magnetic here are 2/5 of the Y and all of the Zr.", "In its magnetic order, a distortion shifts atoms by up to 0.05 Å, which is averaged out in the structure that is given."]}}